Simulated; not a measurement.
{"formula": "Ru2GeSi", "space_group": "P4/mmm", "property": "Bader charges", "method": {"name": "r²SCAN, with Bader's analysis of the density", "program": "our DFT code", "known_error": "In our tests on over 100 crystals, our DFT code's and VASP's mean charges of an element differed by 0.01 e in the median, and by about 0.3 e at most, in perchlorates, where our DFT code's match a calculation with all the electrons."}, "notes": ["A Bader charge is not an oxidation state: in a salt it's usually smaller, and in an alloy it also counts how the atoms share the space.", "Our own script averages the atoms' charges, and gives any maximum of the density on a bond between two like atoms of a non-metal or metalloid to those atoms.", "Electrons between the atoms, as in an electride, count as an atom's unless the density has a maximum there."], "values": {"mean_charges_e": {"Ru": -0.57, "Ge": 0.38, "Si": 0.76}, "mean_basin_volumes_Å3": {"Ru": 15.1, "Ge": 11.8, "Si": 9.9}}, "structure": {"cell": {"a": 2.957, "c": 5.946}, "sites": [["Ru", "2g", 0, 0, 0.2589], ["Ge", "1c", 0.5, 0.5, 0], ["Si", "1d", 0.5, 0.5, 0.5]], "relaxed_in": "r²SCAN", "starting_structure": "a calculated one from the Alexandria database"}, "ground_state": {"method": "r²SCAN", "program": "our DFT code", "energy_above_hull_meV_per_atom": 42, "magnetic_order": "none"}, "run_times": {"this_property": ["Our DFT code, r²SCAN single point with Bader charges (4 atoms, 3,872 k-points): 17 s on 4 vCPUs (AMD EPYC)."]}}